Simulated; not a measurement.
{"formula": "HfPtIn", "space_group": "P-62c", "property": "electric field gradients and quadrupole couplings", "method": {"name": "r²SCAN", "program": "dft", "known_error": "These runs use's own PAW data, which differ from the ground state's."}, "notes": ["The gradients are for atoms at rest. Vzz is the tensor's principal value of largest size. A coupling is the size of eQVzz/h, for the isotope's tabulated quadrupole moment Q (Stone, IAEA, INDC(NDS)-0833, 2021). A site's number counts its element's sites in the structure's order.", "Spin–orbit coupling is left out, which can move the gradients at and beside Hf, Pt and In. In our tests it moved some heavy elements' by next to nothing, and Bi's in Bi₂Se₃ by over half."], "caution": "Some of these results are doubtful; see the notes after them.", "structure": {"cell": {"a": 7.429, "c": 7.209}, "sites": [["Hf", "6h", 0.0201, 0.4085, 0.25], ["Pt", "2b", 0, 0, 0.25], ["Pt", "4f", "1/3", "2/3", 0.5368], ["In", "6g", 0.7301, 0, 0]], "relaxed_in": "r²SCAN", "starting_structure": "a guess, made by putting other elements into another crystal's structure, and relaxing or resizing it with learned potentials"}, "values": {"sites": {"Hf": {"Vzz_1e21_V_per_m2": 13.3, "asymmetry": 0.78, "isotope": "177Hf", "quadrupole_coupling_size_MHz": 1082, "highest_NQR_line_MHz": 217}, "Pt1": {"Vzz_1e21_V_per_m2": 21.9, "asymmetry": 0.0, "Vzz_axis": "along c"}, "Pt2": {"Vzz_1e21_V_per_m2": 6.09, "asymmetry": 0.0, "Vzz_axis": "along c (towards a neighbouring Pt)"}, "In": {"Vzz_1e21_V_per_m2": 7.01, "asymmetry": 0.4, "isotope": "115In", "quadrupole_coupling_size_MHz": 131, "highest_NQR_line_MHz": 21.5}}}, "ground_state": {"method": "r²SCAN", "program": "dft", "energy_above_hull_meV_per_atom": 1, "magnetic_order": "none"}, "notes_on_the_results": {"notes": ["By Löwdin's projections in the DFT code, Pt1's d orbitals hold 8.99 electrons, and dxy + dx²−y² − (dxz + dyz)/2 − dz² is −0.08, with z along the axis of Vzz; Pt2's d orbitals hold 8.88 electrons, and dxy + dx²−y² − (dxz + dyz)/2 − dz² is −0.01, with z along the axis of Vzz. These counts move charge from anions to cations, so they compare only between sites with like neighbours, and to about 0.03 electron. A positive imbalance makes Vzz more positive, but uneven p orbitals, which aren't counted, often outweigh it.", "The gradient at Pt1 and Pt2 is what is left of large parts that cancel.", "At Hf and In, a coarser mesh of k-points may change the gradient by up to a quarter, or by 0.04 × 10²¹ V/m² where it is small.", "We haven't compared a gradient at Pt1 and Pt2 with measurement, so the known error doesn't cover it.", "The remaining notes are on the crystal's structure and ground state.", "Learned potentials relaxed some other structures of this formula and put them higher, and DFT didn't calculate them, so one may still be lower."]}, "run_times": {"this_property": ["r²SCAN single point with electric field gradients (18 atoms, 9×9×9 k-mesh): 3.9 min on 4 vCPUs (Intel Xeon).", "r²SCAN single point with electric field gradients on a coarser k-mesh as a check (18 atoms, 7×7×7 k-mesh): 2.0 min on 4 vCPUs (Intel Xeon).", "r²SCAN single point (18 atoms, 7×7×7 k-mesh): 45 s on 16 vCPUs (Intel Xeon).", "Together these used 36 vCPU-minutes."]}}